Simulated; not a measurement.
{"property": "capture of carriers at a defect's level", "host": "monoclinic HfO₂", "formula": "HfO2", "space_group": "P2_1/c", "defect": "Lu on a site of Hf next to an interstitial Li", "symbol": "Lu_Hf–Li_i", "level": "(-1/-2)", "series": ["Capture at the levels of Lu_Hf–Li_i in monoclinic HfO₂", "Capture at the (-1/-2) level of Lu_Hf in monoclinic HfO₂, alone and with a neighbouring defect", "Capture at the (-1/-2) level of Li_i in monoclinic HfO₂, alone and with a neighbouring defect"], "method": "Every value is calculated by DFT, and not measured, in our plane-wave PAW DFT code. Each is under its method's name: the screened hybrid HSE06; DD-r²SCAN, which is r²SCAN with a share of 1/ε∞ = 0.22 of unscreened exact exchange; the middle-range hybrid HISS; or plain r²SCAN, whose gap is too narrow. The cell has 144 sites, on r²SCAN's lattice, with one mean-value k-point and smooth cutoffs centred on 510 eV (HSE06 and HISS) and 540 eV (DD-r²SCAN and r²SCAN). Each charge's start came from a search of many sites, shapes and spins in r²SCAN and HSE06, on an earlier build. HSE06 relaxed those starts. To find two states that a downhill path joins, one charge's structure is then given the other charge and relaxed. Each method relaxed both states at those spins, and followed each along the line through the minima, with closed shells kept unpolarised. Lower electronic states were searched for at both minima's structures, and not at the other points. The points take a looser SCF tolerance than the default, which moved a test's energy by under 0.2 meV. Where the carrier leaves its orbital on the defect, the difference of the two curves is extended as a straight line. Levels have Kumagai and Oba's correction (Phys. Rev. B 89, 195205), and count from that method's own band edges. The ions beyond the cell are added, as a second vibration that a point charge displaces, to the relaxation energies, Huang–Rhys factors, light, barriers and cross-sections. Cross-sections follow Alkauskas, Yan and Van de Walle (Phys. Rev. B 90, 075202), on each method's anharmonic curves. All take HSE06's electron–phonon coupling with the bands within 26 meV of the edge, uncorrected for the cell's charge, and a point charge's Sommerfeld factor at HSE06's harmonic mean mass. That analysis is by our own code. There is no spin–orbit coupling, dispersion term, vibrational entropy or narrowing of the gap by vibrations.", "lab_check": {"result": "This kind missed most of the marks that were set before it was compared with measurements. Only its levels passed. The figures are HSE06's, mostly for Si, Ge and GaN, and no gate oxide or silicon nitride was checked.", "levels": "Passed in HSE06 and DD-r²SCAN, and missed in the other two. 55 of 57 were found, and missed by 0.13 eV on average (10% of the gap), and by up to 0.67. DD-r²SCAN's missed by 0.13, HISS's by 0.18 and r²SCAN's by 0.28. Differences within a host missed by 0.14 eV, which is 90% of their mean size, though those over 0.2 eV had the right sign in 93% of pairs. The only three in oxides (Ga₂O₃ and ZnO) were all about 0.4 eV too shallow (34 to 71% of their depth). HSE06's gaps of GaN and AlN are 8% too narrow, and the other hybrids' 5 to 16% too wide. Oxides' gaps may be further off.", "relaxation_energies": "Missed. 20 were too large by 0.17 eV on average (53% of the measured mean), as an offset and not a factor, and the other hybrids' were larger still. In GaN about 0.07 eV of that comes from how the measured ones are defined. Changes within a host were good to 28%, and those over 0.1 eV had the right sign in 96% of pairs. Ten phonon energies were 37% too low, largely as they leave out the ions beyond the cell.", "light": "Missed. All 16 energies were too low, by 0.45 eV on average (17%; DD-r²SCAN's missed by 12% and HISS's by 11%) and by up to 1.3 in ZnO, though changes over 0.2 eV within a host all had the right sign. Ten widths in GaN were within 11% on average, but their order was unreliable.", "cross_sections": "Missed badly. 30 of 44 got a value. The 16 that release under three times their relaxation energy were off by a median factor of 10, and by up to 10⁵. The other 14 were off by a median factor of about 6,000, and by up to 10¹⁰ or more, nearly all too low, as were all 7 at attractive centres.", "barriers": "Missed. The cross-sections' own had a value for only 11, which missed by 0.02 eV on average, or as much as their size. Of the 16 classical barriers on the curves, 8 were under 0.1 eV, and the rest were 0.12 to 2.3 eV. So a high barrier or a small cross-section here doesn't show that the real capture is slow."}, "known_error": "A random sample, of 69 levels of 25 defects, was repeated in HSE06 in a cell about twice as large, at one k-point. In gaps over 2 eV the levels moved by 0.3% of the gap on average, the relaxation energies by 1.5% of their mean and the barriers by 5% of theirs. In narrower gaps those were 1.3%, 7% and 27%, the last mostly in a few cases. Cross-sections typically moved under twofold, but at worst by over 10⁵ (in Ge). By the later, fuller set of those repeats, about one in nine distances between the minima, and one in seven Huang–Rhys factors, moved by 10% or more. Searching 26 crossings in all coordinates changed their barriers by about 20% of their mean, and lowered 5 by over 0.1 eV. In a small cell, VASP's HSE06 repeated 172 sums of the two relaxation energies to 0.3% of their mean in the wider gaps, and to 0.5% in the narrower. In one more it ended in another electronic state, and was 55% higher. A barrier that rests on an extended curve is rough. Searching 61 defects again, with three times the random moves, found a lower state at 7 of their 183 stable charges (4%).", "definitions": "Q is the mass-weighted distance along the straight line from the higher charge's minimum (x = 0) to the lower's (x = 1). A charge's relaxation energy is its energy at the other's structure above its own minimum. Its phonon energy is from the cell's curvature along Q about that minimum, and its Huang–Rhys factor counts the phonons in its relaxation. A barrier on the curves is the least classical energy at which the two states meet, with the carrier at its band's edge. Tunnelling or a crossing off the line can make a real activation energy far lower, and a repulsive centre's field adds to it. Marcus's is (released − λ)²/4λ, for the mean relaxation energy λ, where the two are within twofold. A capture is inverted if it releases more than the final charge's relaxation energy. Light's energies are vertical ones, between the level and that band's edge. They're given where they lie in the gap and both charges keep the carrier on the defect, and don't show that it glows. A width is at half height, for a Gaussian. It takes one vibration along the line for all those in the cell, and so is narrower than they would give wherever soft and stiff ones both take part. A cross-section is for direct capture by many phonons alone, into one final structure, and is the coefficient over √(3kT/m), with the density-of-states mass. It leaves out capture through excited or hydrogen-like states, other vibrations, Auger capture and light, so a real one can be far larger. The carrier is taken to be in its band, though many oxides trap holes by themselves. A host's atom between the sites, with an empty site beside it, has sometimes just swung aside by about 1 Å, with its bonds whole. A small v is a vacancy.", "notes_with_values_in_HSE06_unless_they_name_another_method": ["In this host HSE06 traps a hole with no defect, about 0.11 eV from its band's edge. So a defect binds one only by as much as its level is deeper than that.", "Some of these results are doubtful; see the notes after them."], "band_gap_eV": {"HSE06": 5.72, "DD-r²SCAN": 6.58, "HISS": 6.58, "r²SCAN": 4.59}, "level_above_valence_band_eV": {"HSE06": 5.56, "DD-r²SCAN": 6.12, "HISS": 6.34, "r²SCAN": 4.74}, "distance_between_the_minima_u½Å": {"HSE06": 2.44, "DD-r²SCAN": 2.5, "HISS": 2.67, "r²SCAN": 2.24}, "longest_move_of_an_atom_Å": {"HSE06": 0.13, "DD-r²SCAN": 0.13, "HISS": 0.15, "r²SCAN": 0.13}, "part_of_each_relaxation_energy_from_ions_beyond_the_cell_eV": 0.28, "states": [{"charge": -1, "net_spin_μB": 1, "structure_in_HSE06": "One Lu lies on a 7-fold site of Hf, with 7 O at 2.13 to 2.40 Å. Those two atoms are 4.34 Å apart.", "relaxation_energy_eV": {"HSE06": 0.87, "DD-r²SCAN": 0.91, "HISS": 0.96, "r²SCAN": 0.74}, "phonon_energy_meV": {"HSE06": 27, "DD-r²SCAN": 27, "HISS": 27, "r²SCAN": 26}, "Huang_Rhys_factor": {"HSE06": 25.0, "DD-r²SCAN": 26.0, "HISS": 29.0, "r²SCAN": 21.0}}, {"charge": -2, "net_spin_μB": 0, "structure_in_HSE06": "One Lu lies on a 7-fold site of Hf, with 7 O at 2.12 to 2.40 Å. One Li lies between the sites, with 4 O at 1.81 to 2.11 Å and 6 Hf at 2.55 to 2.82 Å. Those two atoms are 4.31 Å apart.", "relaxation_is_a_rough_one_from_an_extended_curve_in": "HSE06 and r²SCAN", "relaxation_energy_eV": {"HSE06": 0.72, "DD-r²SCAN": 0.75, "HISS": 0.8, "r²SCAN": 0.61}, "phonon_energy_meV": {"HSE06": 27, "DD-r²SCAN": 28, "HISS": 28, "r²SCAN": 25}, "Huang_Rhys_factor": {"HSE06": 19.0, "DD-r²SCAN": 20.0, "HISS": 22.0, "r²SCAN": 17.0}}], "electron_capture": {"reaction": "Lu_Hf–Li_i(-1) + e⁻ → Lu_Hf–Li_i(-2)", "centre": "repulsive", "energy_released_eV": {"HSE06": 0.16, "DD-r²SCAN": 0.46, "HISS": 0.23, "r²SCAN": -0.16}, "barrier_on_the_curves_eV": {"DD-r²SCAN": 0.03}, "Marcus's_barrier_eV": {"HSE06": 0.13, "DD-r²SCAN": 0.04, "HISS": 0.12, "r²SCAN": 0.26}, "absorbed_light_that_frees_the_carrier_eV": {"HSE06": 1.02, "DD-r²SCAN": 1.37, "HISS": 1.19, "r²SCAN": 0.58}, "direct_multiphonon_cross_section_at_300_K_cm²": {"HSE06": 1.8e-18, "DD-r²SCAN": 7.6e-17, "HISS": 2.7e-18, "r²SCAN": 4.1e-21}, "its_range_among_the_hybrids_in_decades": 1.6, "in_HSE06": {"coupling_eV_per_u½Å": 0.037, "coupling_taken_at": "Lu_Hf–Li_i(-2)", "Sommerfeld_factor_at_300_K": 0.009, "coefficient_at_300_K_cm³_per_s": 1.7e-11, "cross_section_cm²": {"150 K": 6.4e-20, "450 K": 8.7e-18}, "its_activation_energy_near_300_K_eV": 0.11}}, "hole_capture": {"reaction": "Lu_Hf–Li_i(-2) + h⁺ → Lu_Hf–Li_i(-1)", "centre": "attractive", "energy_released_eV": {"HSE06": 5.56, "DD-r²SCAN": 6.12, "HISS": 6.34, "r²SCAN": 4.74}, "barrier_on_the_curves_eV": {"HSE06": "over 2.5", "DD-r²SCAN": "over 2.5", "HISS": "over 2.5", "r²SCAN": "over 2.5"}, "Marcus's_barrier_eV": {"HSE06": "over 2.5", "DD-r²SCAN": "over 2.5", "HISS": "over 2.5", "r²SCAN": "over 2.5"}, "emitted_light_eV": {"HSE06": 4.7, "DD-r²SCAN": 5.21, "HISS": 5.38, "r²SCAN": 4.01}, "its_width_at_0_K_eV": {"HSE06": 0.49, "DD-r²SCAN": 0.49, "HISS": 0.5, "r²SCAN": 0.47}, "doubts_on_the_cross_section": "In HSE06 the capture releases over three times its relaxation energy, where one vibration gives far too little, and other routes usually take over. The coupling along the line is very weak, as it is where symmetry forbids it, so other vibrations, or a band just past the edge, may carry the capture. An attractive centre often captures much faster through its hydrogen-like states.", "direct_multiphonon_cross_section_at_300_K_cm²": {"HSE06": "under 1e-24", "DD-r²SCAN": "under 1e-24", "HISS": "under 1e-24", "r²SCAN": "under 1e-24"}, "in_HSE06": {"coupling_eV_per_u½Å": 0.0013, "coupling_taken_at": "Lu_Hf–Li_i(-2)", "Sommerfeld_factor_at_300_K": 30.0}}, "agreement_between_methods": {"the_level_lies": {"in the gap's upper half": "HSE06, DD-r²SCAN and HISS", "outside the gap": "r²SCAN"}, "the_lower_barrier_on_the_curves_is": {"the electron's": "HSE06, DD-r²SCAN, HISS and r²SCAN"}, "the_electron's_capture_is": {"not inverted": "HSE06, DD-r²SCAN, HISS and r²SCAN"}, "the_hole's_capture_is": {"inverted": "HSE06, DD-r²SCAN, HISS and r²SCAN"}, "range_of_λ_among_the_hybrids_as_percent_of_its_mean": 10}, "atoms_in_HSE06": {"orbital_that_takes_the_carrier": "By Löwdin's projections at x = 0.5 and one k-point, which can make like atoms differ, it has 27% on Hf5 (mostly d), 18% on Hf4 (mostly d) and 17% on Hf3 (mostly d), and 11% on the half of the atoms that is furthest from the defect.", "columns": "atom | place at x = 0, in Å from the defect's middle | move to x = 1, in Å | moments at x = 0 and 1, in μB | Bader charges likewise", "nearest_atoms": ["Lu1 | 1.10 0.98 1.59 | 0.00 -0.01 -0.01 | 0.00 0.00 | 2.24 2.23", "Li1 | -1.10 -0.98 -1.59 | -0.02 -0.01 0.05 | 0.06 0.00 | 0.84 0.83", "O1 | -1.96 -2.29 -0.69 | -0.04 -0.01 0.03 | 0.03 0.00 | -1.43 -1.41", "O2 | -2.39 0.28 -1.72 | -0.01 0.01 0.01 | 0.01 0.00 | -1.42 -1.42", "O3 | -0.14 -0.13 -0.14 | -0.03 0.01 0.01 | 0.01 0.00 | -1.45 -1.45", "O4 | 0.37 -0.13 -2.66 | 0.02 0.09 0.00 | 0.03 0.00 | -1.46 -1.45", "O5 | 2.28 -0.63 0.84 | -0.01 0.00 -0.01 | 0.00 0.00 | -1.37 -1.37", "O6 | 2.92 2.07 1.92 | 0.01 -0.02 -0.01 | 0.00 0.00 | -1.37 -1.37", "O7 | 0.41 2.51 0.13 | 0.00 -0.01 -0.01 | 0.00 0.00 | -1.41 -1.41", "O8 | 1.87 0.29 3.58 | 0.00 0.00 0.00 | 0.00 0.00 | -1.36 -1.37", "O9 | -0.53 -0.19 2.63 | 0.00 0.00 0.00 | 0.00 0.00 | -1.42 -1.42", "O10 | -0.03 2.58 2.83 | 0.01 0.00 0.00 | 0.00 0.00 | -1.41 -1.41", "Hf1 | -0.66 1.51 -1.44 | 0.01 0.00 -0.01 | 0.01 0.00 | 2.73 2.73", "Hf2 | -3.68 -1.20 -0.95 | 0.00 0.00 0.01 | 0.01 0.00 | 2.74 2.73", "Hf3 | 1.54 -1.24 -1.01 | -0.06 -0.02 -0.04 | 0.15 0.00 | 2.65 2.54", "Hf4 | -0.19 -1.66 -4.08 | 0.01 0.00 0.09 | 0.14 0.00 | 2.65 2.46", "Hf5 | -0.63 -3.73 -1.49 | 0.01 0.07 -0.05 | 0.27 0.00 | 2.54 2.23", "O11 | -1.39 -3.15 -3.36 | 0.03 -0.09 -0.07 | 0.03 0.00 | -1.39 -1.38", "O12 | 1.07 -2.73 -2.50 | 0.12 -0.03 -0.03 | 0.06 0.00 | -1.47 -1.43", "O13 | -0.98 -2.29 -5.95 | 0.00 0.00 0.01 | 0.00 0.00 | -1.36 -1.36", "O14 | -0.01 -5.26 -0.03 | 0.01 0.00 0.00 | 0.01 0.00 | -1.41 -1.41", "Hf6 | 1.99 -4.24 -3.64 | 0.01 -0.01 -0.02 | 0.03 0.00 | 2.76 2.74"]}, "curves_in_HSE06": {"columns": "x | Q in u½Å | the cell's energy in eV above its own minimum, of Lu_Hf–Li_i(-1) | of Lu_Hf–Li_i(-2). Brackets mark a point that the curve leaves out, as one charge's electrons are changing their state there or before it, and a dash one that wasn't obtained.", "points": ["-3.48 | -8.49 | 4.741 | –", "-1.17 | -2.86 | 0.335 | (0.795)", "-0.51 | -1.24 | 0.119 | (0.690)", "0.00 | 0.00 | 0.000 | (0.411)", "0.25 | 0.61 | 0.034 | 0.253", "0.50 | 1.22 | 0.140 | 0.120", "0.75 | 1.83 | 0.322 | 0.032", "1.00 | 2.44 | 0.585 | 0.000", "1.53 | 3.74 | 1.431 | 0.161", "2.02 | 4.92 | 2.546 | 0.618", "2.50 | 6.11 | 4.017 | 1.413", "3.01 | 7.33 | 5.903 | 2.611"]}, "host_crystal": {"primitive_cell_Å": ["5.1136 0.0000 -0.0068", "0.0000 5.1816 0.0000", "-0.8647 0.0000 5.2237"], "supercell_matrix": [[-1, 2, -1], [1, 2, 1], [2, -1, -1]], "nearest_image_Å": 12.4, "means_over_directions_in_r²SCAN": {"optical_permittivity": 4.55, "static_permittivity": 17.6, "mean_longitudinal_optical_phonon_meV": 83}, "masses_of_one_band_and_valley_in_HSE06": {"electron": {"density_of_states": 1.6, "harmonic_mean": 1.3}, "hole": {"density_of_states": 3.1, "harmonic_mean": 2.7}}}, "notes_on_the_results": {"notes_with_values_in_HSE06_unless_they_name_another_method": ["This Lu_Hf–Li_i(-1) lies 0.05 eV above the lowest that was found at that charge. The level between the two charges' lowest states is at 5.61 eV from the valence band's edge.", "In the search for starts this pair at -2 lay above its separated parts at every Fermi level, so there it isn't bound, and would last only while they can't move.", "In r²SCAN the level lies outside the gap, so one of the two charges would give up its carrier to a band."]}, "run_times": ["HSE06 relaxation and search for lower electronic states in our DFT code, 3 runs (145 atoms): 35 to 51 s each on one H100.", "HSE06 in our DFT code: both charges' relaxations, the points of both curves, and the searches for lower electronic states (145 atoms): 277 s on one H100.", "HSE06 relaxation of the perfect supercell, and band edges in the primitive cell, in our DFT code (144 atoms): 19 s on one H200.", "HSE06 electron–phonon couplings with the band edges in our DFT code (145 atoms): 79 s on one H100.", "DD-r²SCAN in our DFT code: both charges' relaxations, the points of both curves, and the searches for lower electronic states (145 atoms): 344 s on one H100.", "DD-r²SCAN relaxation of the perfect supercell, and band edges in the primitive cell, in our DFT code (144 atoms): 17 s on one H200.", "HISS in our DFT code: both charges' relaxations, the points of both curves, and the searches for lower electronic states (145 atoms): 318 s on one H100.", "HISS relaxation of the perfect supercell, and band edges in the primitive cell, in our DFT code (144 atoms): 49 s on one H200.", "r²SCAN in our DFT code: both charges' relaxations, the points of both curves, and the searches for lower electronic states (145 atoms): 1,467 s on 32 vCPUs (AMD EPYC 9755).", "r²SCAN relaxation of the perfect supercell, and band edges in the primitive cell, in our DFT code (144 atoms): 20 s on 32 vCPUs (AMD EPYC)."]}